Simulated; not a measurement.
{"formula": "CrV3Se6", "space_group": "P-1", "property": "surface energy and work function", "of": {"face": "(0 3 -1)", "termination": "CrV3Se6, with CrV3Se6 at 1.82 Å beneath it as cut"}, "method": {"name": "r²SCAN on a slab", "program": "dft", "known_error": "In our r²SCAN tests on four faces of Fe and Ni, work functions were 0.25 to 1.0 eV too low, and Fe's mean surface energy matched measurement; other magnets' are untested."}, "notes": ["The slab was started in the crystal's magnetic order, and no other was tried at the face.", "The surface stress is rough: in our test on one face of a metal, it went from 0.8 to 1.9 N/m with the mesh and the thickness.", "The moments are sizes, for each element's outermost atoms, however deep those lie. Each is within a sphere whose radius is about 0.4 of its atom's shortest bond, so a change in that bond at the face changes the value by that alone.", "The cut breaks 10.7 V–Se (2.44 to 2.67 Å) and 3.6 Cr–Se (2.52 to 2.57 Å) bonds per nm², for the two new faces together.", "The slab is bare and stoichiometric. A learned potential (PET-OMat) chose its cut and starting positions, from which r²SCAN relaxed it, with its middle held. A reconstruction may have been missed, and no other thickness was tried.", "The remaining notes are on the crystal's structure and ground state.", "Without a U, r²SCAN can turn an insulating sulfide or selenide with moments into a metal, as r²SCAN did GaV₄S₈ in our tests, though most such metals had no gap in HSE06 either.", "r²SCAN can give a metal moments that are too large, or that the real one lacks, and can choose the wrong order."], "caution": "Some of these results are doubtful; see the notes after them.", "structure": {"cell": {"a": 6.299, "b": 6.202, "c": 6.96, "alpha": 89.56, "beta": 117.48, "gamma": 118.35}, "sites": [["Cr", "1a", 0, 0, 0], ["V", "1g", 0, 0.5, 0.5], ["V", "2i", 0.3534, 0.1993, 0.5287], ["Se", "2i", 0.1517, 0.9082, 0.7419], ["Se", "2i", 0.1756, 0.7656, 0.2663], ["Se", "2i", 0.5056, 0.5973, 0.7576]], "relaxed_in": "r²SCAN", "starting_structure": "a calculated one from the Alexandria database", "slab": {"atoms": 60, "thickness_A": 10.9, "surface_cell": {"a": 6.3, "b": 17.84, "gamma": 90.1}}}, "values": {"surface_energy_J_per_m2": 0.66, "work_function_eV": 5.27, "tensile_surface_stress_averaged_over_directions_N_per_m": 0.3, "outer_atoms_move_out_from_slab_middle_A": {"V": {"least": -0.68, "greatest": -0.44}, "Se": {"least": 0.09, "greatest": 0.38}, "Cr": -0.27}, "moment_within_spheres_of_topmost_atoms_μB": {"V": 1.67, "Cr": 3.39}, "their_moment_within_spheres_in_the_crystal_μB": {"V": 1.8, "Cr": 3.09}}, "ground_state": {"method": "r²SCAN", "program": "dft", "energy_above_hull_meV_per_atom": 53, "magnetic_order": "ferromagnetic"}, "notes_on_the_results": {"notes": ["Relaxed in a learned potential, the crystal itself gains a little by distorting, which may have lowered this surface energy by up to 0.03 J/m²."]}, "run_times": {"this_property": ["The learned potential PET-OMat, first guess at the structure, which DFT may not use (10 atoms): 15 s on 4 vCPUs (Intel Xeon).", "The learned potential PET-OMat, screening and relaxations of candidate slabs, 3 runs (at most 96 atoms): from 56 s (1 face) to 7.5 min (19 faces) on 16 vCPUs (AMD EPYC), summing to 9.5 min.", "r²SCAN relaxation in a fixed cell, 3 runs (spin-polarised, cell with vacuum): from 7.7 min to 11 min (both of those: 60 atoms, 18 k-points, 6 steps) on 16 vCPUs, summing to 27 min.", "r²SCAN single point, 6 runs (spin-polarised): from 2.0 min (10 atoms, 900 k-points) to 14 min (60 atoms, 36 k-points, cell with vacuum) on 16 vCPUs (Intel Xeon), summing to 41 min.", "Together these used 21 vCPU-hours.", "These runs were for 3 cuts of its faces together."]}}